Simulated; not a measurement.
{"property": "binding energies and charge levels of a defect pair", "host": "wurtzite AlN", "formula": "AlN", "space_group": "P6_3mc", "defect": "B on a site of Al next to Si on a site of Al", "symbol": "B_Al–Si_Al", "method": "The defects' values and the gaps are calculated by DFT, and not measured. The main ones are the hybrid HSE06's, with PBE0's and r²SCAN's beside them where those were obtained. The program is the DFT code, a plane-wave PAW code, at 420 eV, with one mean-value k-point in each supercell. In every functional the cell is held at r²SCAN's lattice, and the host's sites and the distances between them are r²SCAN's. At each charge r²SCAN relaxed many starts in the small cell (sites, bonds made or broken, spins and random moves), and the best of those in the main cell. HSE06 then relaxed the best few at the charges that might be stable, with further starts where a carrier might settle on one atom. PBE0, whose gap is wider, relaxed HSE06's lowest states again. Charged cells have Kumagai and Oba's correction (Phys. Rev. B 89, 195205), by our own code, with the static permittivity. Band edges are the perfect crystal's in the same functional, a hybrid's from a coarse mesh plus r²SCAN's change to a fine one, and they aren't shifted to the measured gap. As a check of the size, r²SCAN's lowest structures were relaxed again in the large cell. There is no spin–orbit coupling, dispersion term or vibrational energy. Each run's spin is collinear and fixed. Open shells with no net spin were tried only on dangling bonds in a covalent crystal, or where some moments had turned over by themselves. Holes on separate anions were mostly tried only with parallel spins, so their net spin is undecided.", "known_error": "Against 60 measured levels of pairs, most of them in Si and none a deep one in an oxide, this method's HSE06 missed by 0.09 eV on average and by at most 0.42, so close levels or spins may be in the wrong order, and 14 of the 60 came out metastable or at or beyond a band's edge. Against 18 measured binding energies HSE06 missed by 0.21 eV on average and by at most 0.74, nearly always binding too strongly. Other functionals' values weren't checked against measurements. Levels in wide-gap oxides and nitrides are probably less sure, since they move with the share of exact exchange. The large cell moved about 95% of r²SCAN's levels and bindings by 0.09 eV or less, though it tends to move a layered host's further. Searching 61 defects again, with three times the random moves, found a lower state in HSE06 for 5 of them, by 0.2 to 0.5 eV, and at 7 of 183 stable charges.", "definitions": "The two parts are nearest neighbours of their kinds of site, and an interstitial lies beside its partner or on an atom beside it. A binding energy is the separate parts' energy less the pair's, so it's positive where they attract. At a fixed charge the parts share it in the cheapest way that their counted states allow, which may leave a hole (h⁺) or an electron (e⁻) to the crystal. At a given Fermi level each has its own stable charge, and electrons come and go at that level. A neutral defect is the lowest of its neutral state and its charged ones with their carriers given to the crystal, at the band's edge or self-trapped. Each charge has the lowest sites, shape and spin that were found for it, so a level may join states on unlike sites. Levels are thermodynamic. Stable charges, structures and unlabelled values are HSE06's. A level at or just beyond an edge is of a localised state, and may lie inside the real gap, above all where HSE06's is too narrow. Another functional's values are for the same charges, from its own valence band, and may lie outside its own gap. They're left out where no such state was obtained in it, or its lowest isn't counted. A state isn't counted if a carrier has over 30% of its weight spread on the far half of the atoms, so shallow, hydrogen-like levels are missing, and such a donor or acceptor shows as charged across the gap. Nor is one in which the host breaks down at an extreme charge, by joining its anions with more holes than the parts bring or by further atoms leaving their sites, though most that have a milder charge's shape do count, as do most pairs with v_O at +2. Such states weren't searched in full. A state's energy is its cell's less the perfect cell's, with its electrons exchanged at the valence band's top and no reservoir for its atoms. Its nearest atoms are in Å from its middle. An atom's moment is the spin in its share of the cell, which can be a neighbour's dangling bond's. A small v is a vacancy.", "notes_with_values_in_HSE06_unless_they_name_another_method": [], "band_gap_eV": {"HSE06": 5.6, "PBE0": 6.32, "r2SCAN": 4.88}, "binding_energies": {"at_fixed_charge": [{"reaction": "B_Al(+1) + Si_Al(+1) → B_Al–Si_Al(+2)", "binding_eV": {"HSE06": -0.38, "PBE0": -0.38, "r2SCAN": -0.32, "r2SCAN_in_the_large_cell": -0.32}}, {"reaction": "B_Al(0) + Si_Al(+1) → B_Al–Si_Al(+1)", "binding_eV": {"HSE06": 0.0, "PBE0": 0.01, "r2SCAN": 0.05, "r2SCAN_in_the_large_cell": 0.05}}, {"reaction": "B_Al(0) + Si_Al(+1) + e⁻ → B_Al–Si_Al(0)", "binding_eV": {"HSE06": 0.64}}, {"reaction": "B_Al(0) + Si_Al(-1) → B_Al–Si_Al(-1)", "binding_eV": {"HSE06": 0.97, "PBE0": 0.98, "r2SCAN": 1.0, "r2SCAN_in_the_large_cell": 0.95}}], "by_fermi_level_in_HSE06": [{"fermi_level": "the valence band's top", "reaction": "B_Al(+1) + Si_Al(+1) → B_Al–Si_Al(+2)", "binding_eV": {"HSE06": -0.38}}, {"fermi_level": "mid-gap", "reaction": "B_Al(0) + Si_Al(+1) → B_Al–Si_Al(+1)", "binding_eV": {"HSE06": 0.0}}, {"fermi_level": "the conduction band's bottom", "reaction": "B_Al(0) + Si_Al(-1) → B_Al–Si_Al(-1)", "binding_eV": {"HSE06": 0.97}}], "between_neutral_defects_in_HSE06": {"binding_eV": {"HSE06": 0.64}, "with_their_carriers_in_the_crystal": ["Si_Al(+1)"]}, "further_apart_in_r2SCAN": {"charge": 1, "about": "Some pairings beyond nearest neighbours, on the nearest pair's kinds of site, each relaxed once at its spin, with no search. A negative energy means that it's bound more strongly.", "pairings": [{"sites_apart_Å": 4.37, "energy_above_the_nearest_pair_eV": {"r2SCAN": 0.01}}, {"sites_apart_Å": 4.37, "energy_above_the_nearest_pair_eV": {"r2SCAN": 0.02}}]}}, "stable_charges_in_HSE06": [2, 1, 0, -1], "charge_transition_levels": [{"transition": "(+2/+1)", "above_valence_band_eV": {"HSE06": 0.16, "PBE0": 0.53, "r2SCAN": -0.33, "r2SCAN_in_the_large_cell": -0.32}, "below_conduction_band_in_HSE06_eV": 5.44}, {"transition": "(+1/0)", "above_valence_band_eV": {"HSE06": 4.96, "PBE0": 5.34, "r2SCAN": 4.32, "r2SCAN_in_the_large_cell": 4.35}, "below_conduction_band_in_HSE06_eV": 0.64}, {"transition": "(0/-1)", "above_valence_band_eV": {"HSE06": 5.15, "PBE0": 5.53, "r2SCAN": 4.63, "r2SCAN_in_the_large_cell": 4.64}, "below_conduction_band_in_HSE06_eV": 0.45}], "parts_alone": {"B_Al": {"stable_charges_in_HSE06": [1, 0], "charge_transition_levels": [{"transition": "(+1/0)", "above_valence_band_eV": {"HSE06": 0.54, "PBE0": 0.92, "r2SCAN": 0.04, "r2SCAN_in_the_large_cell": 0.04}, "below_conduction_band_in_HSE06_eV": 5.06}]}, "Si_Al": {"stable_charges_in_HSE06": [1, -1], "charge_transition_levels": [{"transition": "(+1/-1)", "above_valence_band_eV": {"HSE06": 5.54, "PBE0": 5.92, "r2SCAN": 4.95, "r2SCAN_in_the_large_cell": 4.95}, "below_conduction_band_in_HSE06_eV": 0.06}], "levels_of_metastable_charges_between": [{"transition": "(0/-1)", "above_valence_band_eV": {"HSE06": 5.4, "PBE0": 5.77, "r2SCAN": 4.88, "r2SCAN_in_the_large_cell": 4.88}, "below_conduction_band_in_HSE06_eV": 0.2}]}}, "states": [{"method": "HSE06", "charge": 3, "stable_for_fermi_levels_eV": null, "net_spin_μB": 0, "structure": "One Si lies on a 4-fold site of Al, with 4 N at 1.76 to 1.83 Å. One B lies 0.56 Å from a 4-fold site of Al, with 3 N at 1.50 to 1.58 Å. Those two atoms are 2.70 Å apart.", "energy_eV": {"HSE06": 285.192}, "of_which_Kumagai_Oba_correction_eV": 1.522}, {"method": "HSE06", "charge": 2, "stable_for_fermi_levels_eV": [0.0, 0.16], "net_spin_μB": 1, "structure": "One B lies 0.53 Å from a 4-fold site of Al, with 3 N at 1.52 Å. One Si lies on a 4-fold site of Al, with 4 N at 1.75 to 1.78 Å. Those two atoms are 3.64 Å apart. Its largest moments, in μB, are 0.79 on N.", "energy_eV": {"HSE06": 283.532}, "of_which_Kumagai_Oba_correction_eV": 0.731, "nearest_atoms": ["B 1.82 0.11 0.09", "Si -1.82 -0.11 -0.09", "N 2.78 -0.86 -0.58", "N 1.45 1.43 -0.58", "N 1.45 -0.09 1.55", "N -1.72 1.54 -0.66", "N -3.23 -0.98 -0.67", "N -1.72 -0.12 1.67", "N -0.51 -1.12 -0.76"], "next_state_found": {"method": "HSE06", "higher_by_eV": {"HSE06": 0.05}, "net_spin_μB": 1, "structure": "One Si lies on a 4-fold site of Al, with 4 N at 1.75 to 1.78 Å. One B lies 0.50 Å from a 4-fold site of Al, with 3 N at 1.53 to 1.54 Å. Those two atoms are 3.58 Å apart. Its largest moments, in μB, are 0.76 on N."}}, {"method": "HSE06", "charge": 1, "stable_for_fermi_levels_eV": [0.16, 4.96], "net_spin_μB": 0, "structure": "One B lies 0.40 Å from a 4-fold site of Al, with 3 N at 1.55 Å. One Si lies on a 4-fold site of Al, with 4 N at 1.71 to 1.79 Å. Those two atoms are 3.44 Å apart.", "energy_eV": {"HSE06": 283.692}, "of_which_Kumagai_Oba_correction_eV": 0.16, "nearest_atoms": ["B 1.72 0.11 0.09", "Si -1.72 -0.11 -0.09", "N 1.46 -0.04 1.60", "N 2.78 -0.81 -0.55", "N 1.46 1.50 -0.55", "N -0.34 -0.97 -0.65", "N -1.71 1.59 -0.63", "N -3.22 -0.92 -0.63", "N -1.71 -0.08 1.71"], "next_state_found": {"method": "HSE06", "higher_by_eV": {"HSE06": 0.03}, "net_spin_μB": 0, "structure": "One Si lies on a 4-fold site of Al, with 4 N at 1.77 to 1.79 Å. One B lies on a 4-fold site of Al, with 4 N at 1.63 to 1.81 Å. Those two atoms are 3.03 Å apart."}}, {"method": "HSE06", "charge": 0, "stable_for_fermi_levels_eV": [4.96, 5.15], "net_spin_μB": 1, "structure": "One B lies 0.74 Å from a 4-fold site of Al, with 3 N at 1.59 Å and 1 Al at 2.46 Å. One Si lies on a 4-fold site of Al, with 4 N at 1.69 to 1.80 Å. Those two atoms are 3.78 Å apart. Its largest moments, in μB, are 0.47 on B.", "energy_eV": {"HSE06": 288.652}, "of_which_Kumagai_Oba_correction_eV": 0, "nearest_atoms": ["B 1.87 0.20 0.13", "Si -1.87 -0.20 -0.13", "N 2.69 -0.93 -0.63", "N 1.32 1.47 -0.63", "N 1.36 -0.10 1.61", "N -0.58 -1.11 -0.72", "N -1.86 1.51 -0.67", "N -3.39 -0.99 -0.66", "N -1.85 -0.15 1.66", "Al 4.31 -0.08 -0.07", "Al 2.86 2.46 -0.07"], "next_state_found": {"method": "HSE06", "higher_by_eV": {"HSE06": 0.49}, "net_spin_μB": 1, "structure": "One Si lies on a 4-fold site of Al, with 4 N at 1.82 to 1.87 Å. One B lies on a 4-fold site of Al, with 4 N at 1.66 to 1.68 Å. Those two atoms are 3.10 Å apart. Its largest moments, in μB, are 0.28 on Si."}}, {"method": "HSE06", "charge": -1, "stable_for_fermi_levels_eV": [5.15, 5.6], "net_spin_μB": 0, "structure": "One B lies 0.92 Å from a 4-fold site of Al, with 3 N at 1.65 to 1.67 Å and 2 Al at 2.19 to 2.21 Å. One Si lies on a 4-fold site of Al, with 4 N at 1.68 to 1.80 Å. Those two atoms are 3.95 Å apart.", "energy_eV": {"HSE06": 293.798}, "of_which_Kumagai_Oba_correction_eV": 0.256, "nearest_atoms": ["B 1.95 0.24 0.15", "Si -1.95 -0.24 -0.15", "N 1.19 1.44 -0.68", "N 2.61 -1.04 -0.68", "N 1.28 -0.15 1.63", "N -0.68 -1.16 -0.74", "N -1.94 1.47 -0.69", "N -3.48 -1.03 -0.68", "N -1.93 -0.19 1.65", "Al 4.12 -0.05 -0.04", "Al 2.79 2.27 -0.04"], "next_state_found": {"method": "HSE06", "higher_by_eV": {"HSE06": 0.07}, "net_spin_μB": 0, "structure": "One Si lies 0.37 Å from a 4-fold site of Al, with 4 N at 1.79 to 2.07 Å, 1 B at 2.09 Å and 1 Al at 2.64 Å. One B lies 0.92 Å from a 4-fold site of Al, with 3 N at 1.63 to 1.70 Å, 1 Si at 2.09 Å and 1 Al at 2.26 Å. Those two atoms are 2.09 Å apart."}}, {"method": "HSE06", "charge": -2, "stable_for_fermi_levels_eV": null, "net_spin_μB": 1, "structure": "One B lies 0.66 Å from a 4-fold site of Al, with 3 N at 1.37 to 1.57 Å. One Si lies on a 4-fold site of Al, with 3 N at 1.86 to 1.97 Å. Those two atoms are 3.52 Å apart. Its largest moments, in μB, are 0.27 on Si.", "energy_eV": {"HSE06": 300.209}, "of_which_Kumagai_Oba_correction_eV": 0.864}], "search": {"charges_tried": [-3, -2, -1, 0, 1, 2, 3], "r2SCAN_relaxations_in_the_small_cell": 397, "r2SCAN_relaxations_in_the_main_cell": 57, "HSE06_relaxations": 25}, "host_crystal": {"lattice": "relaxed in r²SCAN", "primitive_cell_Å": ["3.1066 0.0000 0.0000", "-1.5533 2.6904 0.0000", "0.0000 0.0000 4.9785"], "atoms_Å": ["Al 0.0000 1.7936 0.0010", "Al 1.5533 0.8968 2.4902", "N 0.0000 1.7936 1.9008", "N 1.5533 0.8968 4.3900"], "static_permittivity_in_r2SCAN_xx_yy_zz": [7.7, 7.7, 9.1], "supercells": {"small": {"atoms": 72, "nearest_image_Å": 9.6}, "main": {"atoms": 160, "nearest_image_Å": 12.4, "matrix": [[-4, 0, 0], [1, -2, 2], [2, 5, 0]], "k_point": [0.188, 0.145, 0.25]}, "large": {"atoms": 320, "nearest_image_Å": 15.9}}}, "run_times": ["search of many r²SCAN relaxations, four at a time, in the small cell, 10 runs (72 atoms): 401 to 853 s each on 16 vCPUs (AMD EPYC).", "r²SCAN relaxation, in the main cell, 61 runs: 26 to 110 s each on 8 vCPUs (AMD EPYC, Intel Xeon).", "HSE06 band edges, in the primitive cell (4 atoms): 8 s on 32 vCPUs (AMD EPYC).", "r²SCAN band edges, in the primitive cell, 2 runs (4 atoms): 6 to 10 s each on 32 vCPUs (AMD EPYC).", "HSE06 relaxation, in the main cell, 26 runs: 5 to 10 s each on one H100.", "r²SCAN relaxation, in the large cell: 29 s on 32 vCPUs (AMD EPYC).", "r²SCAN relaxation, in the large cell, 4 runs: 4 to 7 s each on one H100.", "PBE0 relaxation, in the main cell, 5 runs: 4 to 6 s each on one H100.", "PBE0 band edges, in the primitive cell (4 atoms): 9 s on 32 vCPUs (AMD EPYC)."]}